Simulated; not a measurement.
{"formula": "Mg2WB6", "space_group": "P6/mmm", "property": "electric field gradients and quadrupole couplings", "method": {"name": "r²SCAN", "program": "dft", "known_error": "In our tests on 74 crystals, 83 quadrupole couplings of various elements lay typically 10% from the measured ones, and within 25% four times in five, though small ones can be far off."}, "notes": ["The gradients are for atoms at rest. Vzz is the tensor's principal value of largest size. A coupling is the size of eQVzz/h, for the isotope's tabulated quadrupole moment Q (Stone, IAEA, INDC(NDS)-0833, 2021).", "Spin–orbit coupling is left out, which can move the gradients at and beside W. In our tests it moved some heavy elements' by next to nothing, and Bi's in Bi₂Se₃ by over half.", "We haven't compared a gradient at W with measurement, so the known error doesn't cover it."], "caution": "Some of these results are doubtful; see the notes after them.", "structure": {"cell": {"a": 5.294, "c": 3.316}, "sites": [["Mg", "2c", "1/3", "2/3", 0], ["W", "1a", 0, 0, 0], ["B", "6k", 0.3291, 0, 0.5]], "relaxed_in": "r²SCAN", "starting_structure": "a guess, made by putting other elements into another crystal's structure, and relaxing or resizing it with learned potentials"}, "values": {"sites": {"Mg": {"Vzz_1e21_V_per_m2": -0.09, "asymmetry": 0.0, "isotope": "25Mg", "quadrupole_coupling_size_MHz": 0.439, "highest_NQR_line_MHz": 0.132}, "W": {"Vzz_1e21_V_per_m2": 15.1, "asymmetry": 0.0}, "B": {"Vzz_1e21_V_per_m2": 1.04, "asymmetry": 0.24, "Vzz_axis": "along c", "isotope": "11B", "quadrupole_coupling_size_MHz": 1.02, "highest_NQR_line_MHz": 0.514}}}, "ground_state": {"method": "r²SCAN", "program": "dft", "energy_above_hull_meV_per_atom": 0, "magnetic_order": "none"}, "notes_on_the_results": {"notes": ["By Löwdin's projections, B's p orbital along the axis of Vzz holds 0.95 electrons, and the two across it 0.95 each on average. These counts move charge from anions to cations, so they compare only between sites with like neighbours, and to about 0.03 electron. In our tests an imbalance of under 0.2 electron followed the gradient poorly.", "At Mg and W, a coarser mesh of k-points may change the gradient by up to a quarter, or by 0.04 × 10²¹ V/m² where it is small."]}, "run_times": {"this_property": ["r²SCAN single point with electric field gradients (9 atoms, 6,400 k-points): 7 s on 16 vCPUs (AMD EPYC).", "r²SCAN single point with electric field gradients (9 atoms, 2,736 k-points): 12 s on 4 vCPUs (AMD EPYC).", "r²SCAN single point (9 atoms, 1,500 k-points): 10 s on 4 vCPUs (AMD EPYC).", "Together these used 3.3 vCPU-minutes."]}}